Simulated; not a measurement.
{"formula": "BaYb2CuO5", "space_group": "Pnma", "property": "relaxed structure and ground state", "method": {"name": "PBE+D3", "program": "dft", "in_general": "The crystal is relaxed with density functional theory in a plane-wave PAW code, using PBE+D3, with spin. That is PBE, a GGA functional, with the D3(BJ) correction for dispersion forces. DFT starts from a learned potential's guess (PET-MAD or PET-OMat) where that lies near the starting structure, and from the starting structure too where the guess goes far. A few collinear magnetic orders are tried wherever a moment survives, and the relaxation keeps the starting symmetry unless such an order lowers it. All this is at 0 K, for perfectly ordered crystals, without zero-point energy, spin–orbit coupling or a Hubbard U.", "caveats": ["The ground state's runs didn't search the filling of the open d or f shell, so a state of lower energy, perhaps with a gap, may have been missed."]}, "notes": ["Yb's 4f electrons are in the valence. Functionals often place such levels poorly, and we haven't tested PBE+D3 on them."], "structure": {"cell": {"a": 12.033, "b": 5.596, "c": 7.133}, "sites": [["Ba", "4c", 0.0964, 0.25, 0.067], ["Yb", "4c", 0.2127, 0.25, 0.6123], ["Yb", "4c", 0.4266, 0.25, 0.892], ["Cu", "4c", 0.3388, 0.25, 0.2786], ["O", "4c", 0.4007, 0.25, 0.5805], ["O", "8d", 0.0675, 0.5087, 0.6655], ["O", "8d", 0.2291, 0.0057, 0.353]], "relaxed_in": "PBE+D3", "starting_structure": "a measured one from the Crystallography Open Database", "before_relaxation": {"space_group": "Pnma", "cell": {"a": 12.065, "b": 5.615, "c": 7.057}, "sites": [["Ba", "4c", 0.0952, 0.25, 0.0708], ["Yb", "4c", 0.2116, 0.25, 0.6176], ["Yb", "4c", 0.4262, 0.25, 0.8972], ["Cu", "4c", 0.3406, 0.25, 0.2874], ["O", "4c", 0.3989, 0.25, 0.5847], ["O", "8d", 0.0671, 0.5065, 0.6649], ["O", "8d", 0.2279, 0.0025, 0.3594]]}}, "values": {"volume_Å3_per_atom": 13.34, "density_g_per_cm3": 8.67, "formation_energy_eV_per_atom": -2.45, "band_gap_eV": 0.0, "magnetic_order": "ferrimagnetic", "net_spin_moment_μB_per_formula_unit": 1.03, "largest_atomic_spin_moment_μB": 0.7}, "measured": ["Measured at an unlisted temperature: a = 12.065 Å, b = 5.615 Å and c = 7.057 Å (Salinas-Sanchez et al., Journal of Solid State Chemistry, 1992; COD 1006056). The relaxed volume is 0.5% larger. In the measured cell, the relaxed fractional coordinates put every atom within 0.07 Å of its measured place."], "notes_on_the_results": {"notes": ["Relaxed BaYb₂CuO₅: space group Pnma, 36 atoms in the primitive cell, 13.34 Å³ per atom, 8.67 g/cm³", "Neighbours: Ba has 11 O at 2.58 to 3.23 Å. Yb1 has 7 O at 2.27 to 2.34 Å. Yb2 has 7 O (1 at 2.24, 2 at 2.27 and 4 at 2.37 Å) and 1 Cu at 2.95 Å. Cu has 5 O (2 at 1.94, 2 at 1.97 and 1 at 2.28 Å) and 2 Yb at 2.82 and 2.95 Å [CuO₅ square pyramid]. O1 has 2 Yb at 2.24 and 2.27 Å, 1 Cu at 2.28 Å and 3 Ba (1 at 2.58 and 2 at 2.80 Å). O2 and O3 have 1 Cu at 1.94 to 1.97 Å, 3 Yb at 2.27 to 2.37 Å and 2 Ba at 2.93 to 3.23 Å. The shortest Yb–Yb distance is 3.26 Å, Ba–Cu 3.28 Å, Ba–Yb 3.53 Å and Ba–Ba 3.76 Å.", "Formation energy: −2.450 eV per atom, from bcc Ba (space group Im-3m), fcc Yb (space group Fm-3m), fcc Cu (space group Fm-3m) and O₂ molecules.", "Magnetism: undecided, since the lowest states are too close to rank with confidence. One has a net moment of 0.3 μB per formula unit, and the results here are for another, which is ferrimagnetic, with a net moment of 1.03 μB per formula unit (μ₀M = 0.100 T). The moments within atomic spheres, whose radii are about 0.4 of each atom's shortest bond and so grow with it, are Yb1 0.70, Yb2 0.60, Cu −0.27, O1 0.07 μB.", "This is the lowest state found from 53 collinear starts. On the structure relaxed from parallel spins, rougher runs with fewer k-points give the states these energies in meV per Yb, by the share of pairs that are opposed: this order (none of Cu–Cu at 5.01 Å, none of Yb1–Yb2 at 3.26 Å and all of Cu–Yb1 at 2.82 Å), 0; none of Cu–Cu at 5.01 Å, half of Yb1–Yb2 at 3.26 Å and half of Cu–Yb1 at 2.82 Å, +3.3; all of Cu–Cu at 5.01 Å, half of Yb1–Yb2 at 3.26 Å and half of Cu–Yb1 at 2.82 Å, +4.2. Some spins of a parallel start turned over by themselves, so there is no relaxed parallel state to compare with. The list leaves out further states, from +4.7 up.", "Band gap (PBE+D3): none, so it is a metal. The density of states at the Fermi level, averaged over about 0.1 eV, is 1.32 per eV per atom. Its spin polarisation is 95%, in favour of the minority spin. It is on the verge of being a half-metal, and isn't counted as one: the majority spin has a gap of 0.31 eV, with the Fermi level within 0.05 eV of its upper edge."]}, "run_times": {"this_calculation": ["The learned potential PET-MAD, first guess at the structure, which DFT may not use (36 atoms): 11 s on 4 vCPUs (Intel Xeon).", "PBE+D3 single point, 2 runs (36 atoms): 25 s (48 k-points, light settings) and 4.1 min (16 k-points, spin-polarised) on 4 vCPUs (AMD EPYC).", "PBE+D3 single point, 46 runs (spin-polarised): from 67 s (36 atoms, 72 k-points, light settings) to 24 min (36 atoms, 48 k-points, light settings) on 16 vCPUs, summing to 6.4 h.", "PBE+D3 single point, 9 runs (72 atoms, spin-polarised, light settings): from 14 min to 40 min (both of those: 24 k-points) on 32 vCPUs, summing to 3.7 h.", "PBE+D3 relaxation (36 atoms, 105 k-points, spin-polarised, 9 steps): 23 min on 16 vCPUs (Intel Xeon).", "PBE+D3 single point, with its SCF unconverged, 7 runs (72 atoms, spin-polarised, light settings): from 8.0 min to 13 min (both of those: 24 k-points) on 16 vCPUs, summing to 70 min.", "PBE+D3 single point with band energies, 3 runs (36 atoms, 180 k-points, spin-polarised): from 6.6 min (bands at 17 k-points) to 10 min (bands at 108 k-points) on 16 vCPUs (Intel Xeon), summing to 26 min.", "s-dftd3, D3 dispersion energies at several volumes (36 atoms): 2 s on 4 vCPUs (AMD EPYC).", "Together these used 254 vCPU-hours."]}}